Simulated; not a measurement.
{"formula": "Y2Se3", "space_group": "Fddd", "property": "self-trapping of a carrier as a small polaron", "of": {"carrier": "electron"}, "method": {"name": "r²SCAN+rVV10 supercell at one k-point, searched from several distortions in PBEsol, with the carrier's self-interaction avoided by taking its energy from an orbital of the distorted, neutral cell and its forces from a run with a twentieth of it", "program": "VASP 6.6.1, with our DFT code for the permittivities", "known_error": "In 34 cases in oxides and halides, of which only three were free holes, it agreed with measurement on whether a carrier traps itself."}, "notes": ["A starting distortion around a single atom was calculated for Y, and for no other element.", "The remaining notes are on the crystal's structure and ground state.", "The gap in r²SCAN+rVV10 is typically 20 to 30% too narrow, by our tests."], "values": {"trapping_energy_eV": 0.0}, "structure": {"origin_choice": 2, "cell": {"a": 8.176, "b": 11.46, "c": 24.404}, "sites": [["Y", "16g", 0.125, 0.125, 0.0409], ["Y", "16g", 0.125, 0.125, 0.3779], ["Se", "16e", 0.368, 0.125, 0.125], ["Se", "32h", 0.1178, 0.3729, 0.2063]], "relaxed_in": "r²SCAN+rVV10", "starting_structure": "a calculated one from the Materials Project"}, "ground_state": {"method": "r²SCAN+rVV10", "program": "our DFT code", "energy_above_hull_meV_per_atom": 0, "magnetic_order": "none"}, "notes_on_the_results": {"notes": ["The supercell has 60 atoms, and its images lie 11.5 Å apart. In that cell, at one mean-value k-point, away from Γ, VASP relaxed three starting distortions with PBEsol, in which none bound the electron, and then the likeliest of them with r²SCAN+rVV10. In r²SCAN+rVV10, at that k-point, the undistorted cell's lowest empty orbital is 86% on Y and 14% on Se, counting only what lies within spheres about the atoms, which would miss much of it if it is s-like.", "No self-trapped electron was found. From the likeliest starting structure it spread too far to count as localised in both functionals, even when the forces that it exerts on the atoms were artificially increased. So the trapping energy is given as 0. A large polaron, wider than the cell, isn't ruled out."]}, "run_times": {"this_property": ["Our DFT code, r²SCAN single point (20 atoms, 25 k-points): 19 s on 4 vCPUs (AMD EPYC).", "Our DFT code, r²SCAN single point (20 atoms, 96 k-points): 13 s on 16 vCPUs (AMD EPYC).", "Our DFT code, r²SCAN single point with band energies (20 atoms, 25 k-points, bands at 33 k-points): 14 s on 16 vCPUs (AMD EPYC).", "Our DFT code, r²SCAN single point with band energies (20 atoms, 25 k-points, bands at 8 k-points): 22 s on 4 vCPUs (AMD EPYC).", "Our DFT code, r²SCAN DFPT Γ-point phonons, permittivity and Born charges with their ground state (20 atoms, 32 k-points, further k-points of its own for the field's response): 2.4 min on 16 vCPUs (AMD EPYC)."]}}